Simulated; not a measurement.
{"formula": "Cs2TlPCl6", "space_group": "Fm-3m", "property": "refractive index and optical absorption", "method": {"name": "r²SCAN+rVV10 by independent particles, moved to HSE06's gap, without excitons, local fields, phonons or spin–orbit coupling", "program": "dft", "known_error": "In our tests on 54 crystals with direct gaps over 1.2 eV, it missed the refractive index measured below the gap by 3% on average, while Abbe numbers were about a quarter too high, and absorption near the edge was often only half the measured."}, "notes": ["The onsets share the error of HSE06's gap. In our tests on ten halides of Tl or Pb, HSE06 without spin–orbit coupling missed the measured gap by 0.3 eV on average, either way.", "In our tests on five halides of Tl or Pb, HSE06's gap with the coupling was 0.4 to 1.0 eV narrower than the measured one.", "The remaining notes are on the crystal's structure and ground state.", "Without spin–orbit coupling, the gap in r²SCAN+rVV10 of a halide of Tl or Pb is typically about 10% too narrow.", "With spin–orbit coupling a gap in r²SCAN+rVV10 is usually too narrow, so it needn't be nearer the real one than the gap without."], "caution": "Some of these results are doubtful; see the notes after them.", "values": {"refractive_index_at_long_wavelengths": 2.3, "electronic_permittivity": 5.27, "refractive_index_at_589_nm": 2.6, "abbe_number": null, "onset_of_direct_absorption_at_1_per_μm_eV": 1.47, "onset_above_band_gap_eV": 0.02, "onset_of_direct_absorption_at_10_per_μm_eV": 2.31, "direct_absorption_at_589_nm_per_μm": 7.5, "efficiency_of_an_ideal_solar_cell_0.5_μm_thick_by_direct_absorption_percent": 31.5}, "structure": {"cell": {"a": 10.714}, "sites": [["Cs", "8c", 0.25, 0.25, 0.25], ["Tl", "4a", 0, 0, 0], ["P", "4b", 0.5, 0.5, 0.5], ["Cl", "24e", 0.275, 0, 0]], "relaxed_in": "r²SCAN+rVV10", "starting_structure": "a calculated one from the Alexandria database"}, "ground_state": {"method": "r²SCAN+rVV10", "program": "dft", "energy_above_hull_meV_per_atom": 44, "magnetic_order": "none"}, "notes_on_the_results": {"notes": ["Every transition is moved up by 0.37 eV, which makes the least direct gap 1.44 eV, as in HSE06. That is also its band gap.", "The transition across r²SCAN+rVV10's least direct gap, at Γ, is allowed: its Kane energy 2|p|²/m is 9.45 eV, as a mean over polarisations. That is summed over the 3 transitions within about 0.03 eV of the lowest.", "Up to 8 eV, the mean ε₂, smoothed by 0.1 eV, has peaks of 5.2 at 3.0 eV, 4.6 at 4.4 eV and 3.7 at 5.7 eV.", "Light of 589 nm lies above the direct gap, so the index there is the real part of a complex one, which we haven't tested and which can change fast with the wavelength. The index rises by 0.0812 from 656 to 486 nm, for an Abbe number of 19.7, which doesn't count, since the crystal absorbs at or near those wavelengths.", "Sunlight (AM1.5G) offers 31.1 mA/cm² above the band gap of 1.44 eV, of which a film 500 nm thick on a mirror, with no reflection at its front, absorbs 29.9. With only the radiative loss of a perfect absorber with that gap, a film's efficiency would be 31.5%.", "Spin–orbit coupling, which is left out, narrows the least direct gap by 0.42 eV, and may move the onsets by as much. The absorption at 589 nm could then be much stronger. A solar cell's efficiency could be far from this one."]}, "run_times": {"this_property": ["HSE06 single point (10 atoms, 4×4×4 k-mesh): 7 s on 16 vCPUs (AMD EPYC).", "r²SCAN+rVV10 single point with independent-particle optics (10 atoms, 4×4×4 k-mesh, 93 bands, k·p interpolation between the k-points): 19 s on 4 vCPUs (Intel Xeon).", "r²SCAN+rVV10 single point with independent-particle optics (10 atoms, 4×4×4 k-mesh, 1 k-point for the optics, 17 empty bands): 15 s on 4 vCPUs (Intel Xeon).", "Together these used 4.1 vCPU-minutes."]}}